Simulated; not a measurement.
{"formula": "Na4PbGe2Te6", "space_group": "C2", "property": "Bader charges", "method": {"name": "r²SCAN+rVV10, with Bader's analysis of the density", "program": "our DFT code", "known_error": "In our tests on over 100 crystals, our DFT code's and VASP's mean charges of an element differed by 0.01 e in the median, and by about 0.3 e at most, in perchlorates, where our DFT code's match a calculation with all the electrons."}, "notes": ["A Bader charge is not an oxidation state: in a salt it's usually smaller, and in an alloy it also counts how the atoms share the space.", "Our own script averages the atoms' charges, and gives any maximum of the density on a bond between two like atoms of a non-metal or metalloid to those atoms.", "The values leave out spin–orbit coupling.", "The remaining notes are on the crystal's structure and ground state.", "Without spin–orbit coupling, the gap in r²SCAN+rVV10 of a compound of Pb, Bi or Po can be far wider than the real one, as it is in PbTe and Bi₂Te₃.", "With spin–orbit coupling a gap in r²SCAN+rVV10 is usually too narrow, so it needn't be nearer the real one than the gap without."], "structure": {"cell": {"a": 7.626, "b": 13.206, "c": 8.425, "beta": 107.54}, "sites": [["Na", "2a", 0, 0, 0], ["Na", "2a", 0, 0.3264, 0], ["Na", "2a", 0, 0.6642, 0], ["Na", "2b", 0, 0.4964, 0.5], ["Pb", "2b", 0, 0.1637, 0.5], ["Ge", "4c", 0.05, 0.8304, 0.6522], ["Te", "4c", 0.2413, 0.8315, 0.2527], ["Te", "4c", 0.2458, 0.9911, 0.7494], ["Te", "4c", 0.2409, 0.6676, 0.7461]], "relaxed_in": "r²SCAN+rVV10", "starting_structure": "a guess, made by putting other elements into another crystal's structure, and relaxing or resizing it with learned potentials"}, "values": {"mean_charges_e": {"Na": 0.85, "Pb": 0.8, "Ge": 0.4, "Te": -0.83}, "mean_basin_volumes_Å3": {"Na": 10.4, "Pb": 28.3, "Ge": 19.6, "Te": 49.2}}, "ground_state": {"method": "r²SCAN+rVV10", "program": "our DFT code", "energy_above_hull_meV_per_atom": 0, "magnetic_order": "none"}, "run_times": {"this_property": ["Our DFT code, r²SCAN+rVV10 single point with Bader charges (13 atoms, 100 k-points): 30 s on 16 vCPUs (Intel Xeon)."]}}